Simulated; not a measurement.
{"material": "amorphous Zn₆₇In₁₇W₁₆ oxide", "family": "amorphous oxide semiconductors", "design": {"base": "Zn", "second": "W", "second_percent": 16, "third": "In", "third_percent": 17, "fourth": null, "fourth_percent": 0}, "nominal_atomic_percent": {"In": 7.07, "O": 58.42, "W": 6.65, "Zn": 27.86}, "method": "The learned potential PET-MAD-S 1.6 cooled 6 melts of about 98 atoms (starting temperature 2400 to 3100 K) at 52 to 67 K/ps, with its pressure corrected to DFT's, to 45% of their starting temperature, and then to 300 K in a few ps. r²SCAN+rVV10 then relaxed each glass's atoms and volume at 0 K. Springs kept the hot anions from pairing. So fast a quench leaves more disorder than a real glass has, and the composition may really crystallise or unmix. VASP then calculated the cells in r²SCAN+rVV10 at one k-point, without spin. A cell counts as relaxed if no force is over 0.15 eV/Å. A learned potential proposes how the ions follow a strain or a field, and directions in which it slides are pinned. That can leave one cell's modulus a fifth too high. The moduli are Voigt's averages, an upper bound. Neighbours are counted within 1.32 times the cation's usual distance to its three nearest anions, and their means are over the cations. The mean bond length averages each kind of bond's median. The formation energy is from the elements' crystals and molecules, whose runs had their own cutoff and k-meshes, with no correction. The electrons' responses are plain r²SCAN's. ε∞ is from our DFT code, by perturbation theory on a 3×3×3 mesh, with the cells as VASP had relaxed them. The ions' part of κ is VASP's, with Born charges from a finite field at one k-point. The spectrum is VASP's, of independent electrons on a 3×3×3 mesh, with the empty bands raised by HSE06's shift. Tauc's line is fitted where α is 30,000 to 200,000 per cm, and no gap is given where it ends well below the cells' lowest transitions. The index is at 633 nm, from our DFT code's ε∞, with that spectrum's dispersion.", "check_against_measurements": {"summary": "Against measurements on dense films and bulk glasses of oxides and oxynitrides, this method's mean error, and its root-mean-square error in a change, were: density 1% low and 5% (45 cases); Young's modulus 18% low and 21% (29 cases); index 1% high and 3% (34 cases); dielectric constant κ 3% low and 37% (76 cases); Tauc gap 13% low and 23% (31 cases, and 1 with no value). Over amorphous materials of all sorts, they were 1% high and 2% for 50 bond lengths, and 1% high and 13% for 53 coordination numbers. No formation energy or thermal conductivity was compared. Those cases had ε∞ from VASP's finite field at one k-point, so the index and κ with our DFT code's ε∞ haven't been compared with measurements.", "properties": {"density": {"bar": "met", "least_change_taken_as_resolved": "12%"}, "Young's modulus": {"bar": "missed, with an error in a change of 21% (23% among films), against a bar of 11% and 64% for predicting no change", "least_change_taken_as_resolved": "26%"}, "refractive index": {"bar": "missed, with an error in a change of 4.1% among films, against a bar of 3.5% and 19% for predicting no change", "least_change_taken_as_resolved": "7%"}, "dielectric constant κ": {"bar": "missed, with an error in a change of 37% (45% among films), against a bar of 15% and 90% for predicting no change", "least_change_taken_as_resolved": "57%"}, "mean bond length": {"bar": "missed, with an error in a change of 2.7% among films, against a bar of 2% and 22% for predicting no change", "least_change_taken_as_resolved": "4%"}, "mean coordination number": {"bar": "missed, with an error in a change of 13% (15% among films), against a bar of 10% and 69% for predicting no change", "least_change_taken_as_resolved": "17%"}}}, "density_g_per_cm3": {"mean": 6.232, "standard_error": 0.051, "cells": 6}, "youngs_modulus_gpa": {"mean": 76.82, "standard_error": 2.819, "cells": 6}, "refractive_index": {"mean": 2.09, "standard_error": 0.01, "cells": 4}, "static_dielectric_constant": {"mean": 15.414, "standard_error": 1.16, "cells": 4}, "mean_coordination": {"mean": 4.659, "standard_error": 0.061, "cells": 6}, "mean_bond_length_angstrom": {"mean": 1.999, "standard_error": 0.005, "cells": 6}, "formation_energy_ev_per_atom": {"mean": -1.781, "standard_error": 0.01, "cells": 6}, "reuss_lower_bound_on_youngs_modulus_gpa": 62.579, "neighbours": {"In": {"O": {"number": 5.571, "median_distance_angstrom": 2.155}}, "O": {"In": {"number": 0.678, "median_distance_angstrom": 2.155}, "W": {"number": 0.577, "median_distance_angstrom": 1.856}, "Zn": {"number": 2.067, "median_distance_angstrom": 1.988}}, "W": {"O": {"number": 5.103, "median_distance_angstrom": 1.856}}, "Zn": {"O": {"number": 4.321, "median_distance_angstrom": 1.988}}}, "notes_on_the_results": {"remarks": ["HSE06's highest filled and lowest empty levels at Γ, which may be a defect's, lie 3.00, 3.04, 3.38, 3.02 eV apart in the cells. It puts the six levels on each side of the gap 1.16 eV further apart, on average, than r²SCAN does.", "No Tauc gap is given, since the fitted line ends below the cells' lowest transitions.", "The cells' own indices are 2.116, 2.093, 2.068, 2.085, and those cells' mean density is 6.195 g/cm³."]}, "run_times": ["r²SCAN response to a field in our DFT code, 4 runs (97 to 100 atoms): 28 to 38 s each on one H100."]}